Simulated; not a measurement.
{"formula": "Cs2Ni(NO3)4", "space_group": "P-1", "property": "surface energy and band edges", "of": {"face": "(0 1 -1)", "termination": "O, with O at 0.52 Å and 2 Cs at 0.74 Å beneath it as cut"}, "method": {"name": "r²SCAN+U (U = 2.4 eV on Ni) on a slab, with HSE06 for the band edges that are marked so", "program": "dft", "known_error": "Magnets with a gap are untested, and on ten faces of other crystals ionisation energies were on average 0.8 eV too low in r²SCAN and 0.4 eV off in HSE06, and up to 1.7 and 1.1 too low. No slab in those tests had a U."}, "notes": ["The slab was started in the crystal's magnetic order, and no other was tried at the face.", "The band edges are the crystal's own, and leave out the face's states in the gap.", "The moments are sizes, for each element's outermost atoms, however deep those lie. Each is within a sphere whose radius is about 0.4 of its atom's shortest bond, so a change in that bond at the face changes the value by that alone.", "The cut parts a slightly buckled plane of atoms, and a face that ends in the whole plane can have very different values.", "With a U, the d or f electrons at a face may have several states, and no other was sought.", "The slab is bare and stoichiometric. A learned potential (PET-OMat) chose its cut and starting positions, from which r²SCAN+U relaxed it, with its middle held. A reconstruction may have been missed.", "The remaining notes are on the crystal's structure and ground state.", "In our tests on oxides of divalent Mn or Ni, the gap in r²SCAN with a U was mostly too narrow, by up to 1.8 eV.", "r²SCAN+U can choose the wrong magnetic order, or give one to a crystal that really has none."], "caution": "Some of these results are doubtful; see the notes after them.", "values": {"surface_energy_J_per_m2": 0.13, "ionisation_energy_eV": 6.01, "electron_affinity_eV": 2.48, "ionisation_energy_hse06_eV": 6.97, "electron_affinity_hse06_eV": 1.98, "gap_at_face_eV": 3.43, "filled_surface_states_above_valence_top_eV": 0.11, "tensile_surface_stress_averaged_over_directions_N_per_m": 0.1, "outer_atoms_move_out_from_slab_middle_A": {"O": 0.02}, "moment_within_spheres_of_topmost_atoms_μB": {"Ni": 1.68}, "their_moment_within_spheres_in_the_crystal_μB": {"Ni": 1.68}}, "structure": {"cell": {"a": 6.262, "b": 7.762, "c": 13.317, "alpha": 88.46, "beta": 78.64, "gamma": 72.3}, "sites": [["Cs", "2i", 0.159, 0.2208, 0.0966], ["Cs", "2i", 0.3502, 0.2973, 0.4208], ["Ni", "2i", 0.4392, 0.7645, 0.2356], ["N", "2i", 0.0053, 0.8731, 0.3766], ["N", "2i", 0.242, 0.4661, 0.7052], ["N", "2i", 0.3068, 0.6525, 0.0935], ["N", "2i", 0.3157, 0.9609, 0.8102], ["O", "2i", 0.0708, 0.7129, 0.4007], ["O", "2i", 0.0946, 0.5854, 0.6749], ["O", "2i", 0.129, 0.9302, 0.3024], ["O", "2i", 0.1755, 0.0188, 0.5785], ["O", "2i", 0.1809, 0.0669, 0.878], ["O", "2i", 0.2295, 0.4242, 0.7982], ["O", "2i", 0.2452, 0.5998, 0.0221], ["O", "2i", 0.3088, 0.8061, 0.7962], ["O", "2i", 0.3052, 0.5753, 0.1784], ["O", "2i", 0.3803, 0.7904, 0.0871], ["O", "2i", 0.4256, 0.3752, 0.6442], ["O", "2i", 0.476, 0.0086, 0.7505]], "relaxed_in": "r²SCAN+U (U = 2.4 eV on Ni)", "starting_structure": "a calculated one from the Materials Project", "slab": {"atoms": 114, "thickness_A": 19.6, "surface_cell": {"a": 6.26, "b": 14.83, "gamma": 85.1}}}, "ground_state": {"method": "r²SCAN+U", "program": "dft", "energy_above_hull_meV_per_atom": 0, "magnetic_order": "ferromagnetic", "kind_of_order_is_decided_in_this_method": false}, "notes_on_the_results": {"notes": ["The face is weakly bound and r²SCAN+U lacks long-range dispersion forces, so its surface energy may be too low.", "The cut breaks 17.3 Cs–O (3.06 to 3.52 Å) bonds per nm², besides 2.2 Cs–O (3.82 Å) contacts, for the two new faces together.", "The remaining notes are on the crystal's structure and ground state.", "The magnetic order is undecided, since the lowest states are too close to rank with confidence."]}, "run_times": {"this_property": ["The learned potential PET-OMat, first guess at the structure, which DFT may not use (38 atoms): 21 s on 4 vCPUs (AMD EPYC).", "The learned potential PET-OMat, screening and relaxations of candidate slabs, 5 runs: from 3.3 min (at most 96 atoms, 1 face) to 20 min (at most 200 atoms, 9 faces) on 16 vCPUs (AMD EPYC), summing to 44 min.", "r²SCAN+U relaxation in a fixed cell, 10 runs (spin-polarised, cell with vacuum): from 38 s (38 atoms, 9 k-points, 5 steps) to 4.1 min (114 atoms, 6 k-points, 10 steps) on 16 vCPUs (AMD EPYC), summing to 22 min.", "r²SCAN+U single point, 18 runs (spin-polarised): from 15 s (38 atoms, 4 k-points, cell with vacuum) to 2.5 min (114 atoms, 8 k-points, cell with vacuum) on 16 vCPUs, summing to 17 min.", "r²SCAN+U single point with band energies, 7 runs (spin-polarised): from 14 s (38 atoms, 12 k-points, bands at 1 k-point) to 4.6 min (114 atoms, 8 k-points, bands at 17 k-points, cell with vacuum) on 16 vCPUs, summing to 18 min.", "HSE06 single point with band energies (38 atoms, 12 k-points, bands at 1 k-point, spin-polarised): 37 s on 32 vCPUs (Intel Xeon).", "HSE06 single point, 5 runs (spin-polarised, cell with vacuum): from 45 s (38 atoms, 4 k-points) to 3.8 min (76 atoms, 2 k-points) on 16 vCPUs, summing to 9.8 min.", "Together these used 30 vCPU-hours.", "These runs were for 5 cuts of its faces together."]}}